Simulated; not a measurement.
{"formula": "CoCO3", "space_group": "R-3c", "property": "electric field gradients and quadrupole couplings", "method": {"name": "r²SCAN+U (U = 2.3 eV on Co)", "program": "dft", "known_error": "In our tests on 74 crystals, none a known magnet or with a U, 83 quadrupole couplings lay typically 10% from the measured ones, but small ones can be far off, and in four salts with nearly degenerate d orbitals Fe's Mössbauer splittings were mostly 1.6 to 3 times too large."}, "notes": ["The gradients are for atoms at rest. Vzz is the tensor's principal value of largest size. A coupling is the size of eQVzz/h, for the isotope's tabulated quadrupole moment Q (Stone, IAEA, INDC(NDS)-0833, 2021).", "The gradients are those of the magnetic state, whose order, uneven filling of the orbitals or slight distortion can give a site a gradient or an asymmetry that the structure's symmetry forbids. Where it makes a site's atoms differ, the largest is given. An NQR line leaves out the hyperfine field of that order, which would split it.", "The remaining notes are on the crystal's structure and ground state.", "In our tests on oxides, the gap in r²SCAN with a U missed measured ones by 0.5 eV on average, and was about as often too wide as too narrow.", "r²SCAN+U can choose the wrong magnetic order, or give one to a crystal that really has none."], "caution": "Some of these results are doubtful; see the notes after them.", "values": {"sites": {"Co": {"Vzz_1e21_V_per_m2": 10.0, "asymmetry": 0.0, "Vzz_axis": "along c", "isotope": "59Co", "quadrupole_coupling_size_MHz": 102, "highest_NQR_line_MHz": 21.8}, "C": {"Vzz_1e21_V_per_m2": 3.02, "asymmetry": 0.0}, "O": {"Vzz_1e21_V_per_m2": 12.0, "asymmetry": 0.99, "isotope": "17O", "quadrupole_coupling_size_MHz": 7.45, "highest_NQR_line_MHz": 1.98}}}, "structure": {"cell": {"a": 4.673, "c": 14.861}, "sites": [["Co", "6b", 0, 0, 0], ["C", "6a", 0, 0, 0.25], ["O", "18e", 0.275, 0, 0.25]], "relaxed_in": "r²SCAN+U (U = 2.3 eV on Co)", "starting_structure": "a measured one from the Crystallography Open Database"}, "ground_state": {"method": "r²SCAN+U", "program": "dft", "energy_above_hull_meV_per_atom": 0, "magnetic_order": "antiferromagnetic"}, "notes_on_the_results": {"notes": ["By Löwdin's projections, Co's d orbitals hold 7.21 electrons, and dxy + dx²−y² − (dxz + dyz)/2 − dz² is +0.43, with z along the axis of Vzz. These counts move charge from anions to cations, so they compare only between sites with like neighbours, and to about 0.03 electron. A positive imbalance makes Vzz more positive, but uneven p orbitals, which aren't counted, often outweigh it.", "Where the asymmetry is near 1, Vzz's sign and axis say little.", "The remaining notes are on the crystal's structure and ground state.", "The electrons with a U may settle in several states, and this is the lowest that a search found in this cell."]}, "run_times": {"this_property": ["r²SCAN+U single point with electric field gradients (10 atoms, 448 k-points, spin-polarised): 15 s on 4 vCPUs (AMD EPYC).", "r²SCAN+U single point (10 atoms, 448 k-points, spin-polarised): 40 s on 4 vCPUs (Intel Xeon).", "Together these used 3.7 vCPU-minutes."]}}